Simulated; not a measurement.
{"formula": "Cu2InAlSe4", "space_group": "I-4", "property": "point defect", "of": {"defect": "Ni on Cu's site", "site": ["Cu", "2a", 0, 0, 0]}, "method": {"name": "HSE06 supercell at one k-point, with the atoms held where r²SCAN left them after a search in PBEsol, and corrected for its size", "program": "VASP 6.6.1, with our DFT code for the band gap and the permittivities, and pydefect 0.10.1 for the correction", "known_error": "Twelve levels of V to Ni in five semiconductors, none an oxide or halide, lay 0.2 eV too near the valence band on average and up to 0.75."}, "notes": ["VASP then ran HSE06 on four of the defect's structures and on the perfect cell, with the atoms held. Those are the states that were stable in r²SCAN or might become so, with any other spin that lay lowest in PBEsol but that neither of the two could hold, and the hybrid hasn't tested any other charge. The valence-band top is the perfect cell's highest level, moved by r²SCAN's step from its k-point to the true top, and the gap of 1.5 eV is HSE06's by our DFT code.", "Where Ni has a partly filled d or f shell, its levels are less sure, since its structures and spins come from semilocal functionals, and a hybrid too can misplace such a shell.", "Only the nearest neighbours are listed, so longer bonds may be left out.", "The remaining notes are on the crystal's structure and ground state.", "r²SCAN puts Cu's and Ag's filled d levels too high, so such a compound's gap is typically 0.6 to 1.1 eV too narrow, and can close."], "structure": {"cell": {"a": 5.697, "c": 11.364}, "sites": [["Cu", "2a", 0, 0, 0], ["Cu", "2c", 0, 0.5, 0.25], ["In", "2b", 0, 0, 0.5], ["Al", "2d", 0, 0.5, 0.75], ["Se", "8g", 0.2337, 0.2368, 0.8681]], "relaxed_in": "r²SCAN", "starting_structure": "a calculated one from the Materials Project"}, "values": {"host_band_gap_eV": 1.47, "stable_charges": [1, 0], "transition_levels": [{"charges": "+1/0", "above_valence_band_eV": 0.48, "below_conduction_band_eV": 0.99}]}, "ground_state": {"method": "r²SCAN", "program": "our DFT code", "energy_above_hull_meV_per_atom": 4, "magnetic_order": "none"}, "notes_on_the_results": {"notes": ["Charges from +3 to −1 were calculated, in a supercell of 48 atoms whose images lie 10.7 Å apart. There, at one mean-value k-point, away from Γ, VASP relaxed 23 defect structures with PBEsol, and then, with r²SCAN, the best at each charge that the defect held. A relaxation stops, often at its first step in the second functional, once it is predicted to gain under 4 meV more in the first or 8 meV in the second, and that gain is counted. One that runs out of steps may have up to 50 meV left. The size correction (after Kumagai and Oba) uses a static permittivity of 10.8 to 11.3 by axis. Of two sites it is on the one that is lowest at a charge of +1, by 0.02 eV in PBEsol. Its other charges were started only there, and on another site its levels may differ.", "As the Fermi level rises through the gap, the defect's charge goes from +1 to 0. (+1/0) lies 0.48 eV above the valence-band top and 0.99 eV below the conduction-band bottom. No negative state was found to be stable in the gap.", "Counting from the valence-band top, the study from r²SCAN's energies, in the same gap, has (+1/0) at 0.79 eV.", "At a charge of +1, with two unpaired electrons and 84% of the atoms' spin on one Ni, it has 4 Se at 2.41 Å, where Cu had 4 Se at 2.42 Å. At a charge of 0, with one unpaired electron and 96% of the atoms' spin on one Ni, it has 4 Se at 2.39 Å, where Cu had 4 Se at 2.42 Å.", "In HSE06 some of the charge is in a band at a charge of +3, so that state is left out."]}, "run_times": {"this_property": ["Our DFT code, r²SCAN single point (8 atoms, 4×4×4 k-mesh): 9 s on 4 vCPUs (Intel Xeon Platinum 8488C).", "Our DFT code, HSE06 single point (8 atoms, 75 k-points): 30 s on 16 vCPUs (Intel Xeon).", "Our DFT code, r²SCAN single point with band energies (8 atoms, 5×5×5 k-mesh, bands at 4 k-points): 11 s on 4 vCPUs (Intel Xeon 6975P-C).", "Our DFT code, r²SCAN DFPT Γ-point phonons, permittivity and Born charges with their ground state (8 atoms, 200 k-points, further k-points of its own for the field's response): 2.2 min on 16 vCPUs (AMD EPYC).", "pydefect, finite-size charge corrections, 29 runs: 1 to 3 s each on 4 vCPUs, summing to 52 s.", "Its runs, timed or not, include those on the perfect crystal, and the semilocal search for the defect's structures."]}}